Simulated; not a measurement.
{"formula": "Na2Zr(OH)6", "space_group": "P-3", "property": "relaxed structure and formation energy", "method": {"name": "r²SCAN+rVV10", "program": "dft", "known_error": "On layered crystals in our tests, it missed measured formation enthalpies by 0.08 eV per atom and volumes by 1.9% on average. Its competing phases and elements may have used any of our builds. Put on one zero, their energies agreed within 0.13 meV per atom in nine of ten, but about one magnetic run in fifty ended in another state."}, "notes": ["A learned potential took the relaxation's first steps, and DFT finished it. No distortion of lower symmetry was looked for, except any that an order of spins or orbitals brings, so the crystal may be unstable against one.", "The hull is built from a list of measured and predicted phases of these elements, in the same method. Most of those were relaxed by a learned potential and then loosely by DFT, which in a few left the potential's cell as it was.", "In our tests the cohesive energies of 22 transition metals missed by 0.4 eV per atom on average, and a compound carries its elements' errors in proportion.", "The formation energy leaves out zero-point energy, which matters with so much hydrogen.", "Our list of phases has no other structure of this formula, so none was compared.", "The gap in r²SCAN+rVV10 is typically 20 to 30% too narrow, by our tests."], "structure": {"cell": {"a": 5.896, "c": 4.684}, "sites": [["Na", "2d", "1/3", "2/3", 0.0389], ["Zr", "1a", 0, 0, 0], ["O", "6g", 0.009, 0.3026, 0.752], ["H", "6g", 0.1111, 0.3522, 0.5773]], "relaxed_in": "r²SCAN+rVV10", "before_relaxation": {"source": "a calculated one, made by putting other elements into a structure from the Materials Project or the Crystallography Open Database and relaxing it with the learned potential PET-OMat", "space_group": "P-3", "cell": {"a": 6.078, "c": 4.719}, "sites": [["Na", "2d", "1/3", "2/3", 0.0442], ["Zr", "1a", 0, 0, 0], ["O", "6g", 0.005, 0.2944, 0.7528], ["H", "6g", 0.1059, 0.3421, 0.578]]}}, "values": {"formation_energy_eV_per_atom": -1.789, "energy_above_hull_meV_per_atom": 11, "cohesive_energy_eV_per_atom": 4.41, "band_gap_eV": 5.68, "gap_is_direct": true, "least_direct_gap_eV": 5.68, "density_g_per_cm3": 2.82, "volume_Å3_per_atom": 9.4, "magnetic_order": "none", "dimensions_of_bonding": 2, "is_polar": false, "nearest_neighbours_Å": {"O–H": 0.97, "Zr–O": 2.11, "Na–O": 2.33}, "neighbours": {"Na": "6 O (3 at 2.33 and 3 at 2.44 Å) [NaO₆ octahedron, angles 75 to 104°]", "Zr": "6 O at 2.11 Å [ZrO₆ octahedron]", "O": "1 H at 0.97 Å, 1 Zr at 2.11 Å and 2 Na at 2.33 and 2.44 Å", "H": "1 O at 0.97 Å, facing 1 O at 2.04 Å (O–H···O 154°)"}, "shortest_distances_of_other_pairs_Å": {"Na–Zr": 3.41, "Na–Na": 3.42}, "lowest_mixture_of_other_formulas": [{"formula": "NaOH·H2O", "space_group": "P-1", "share_of_atoms": 0.8, "formation_energy_eV_per_atom": -1.3, "structure_is_by_analogy": true}, {"formula": "ZrO2", "space_group": "P2_1/c", "share_of_atoms": 0.2, "formation_energy_eV_per_atom": -3.802, "structure_is_from": "the Materials Project"}], "energy_above_that_mixture_meV_per_atom": 11}, "notes_on_the_results": {"notes": ["Through its 6 O, Na shares edges with 3 Na and 3 Zr. Through its 6 O, Zr shares edges with 6 Na.", "The strongest bonds, judged by their lengths, form layers, and the shortest contact between those is H–H at 1.98 Å. Between atoms other than H it is O–O at 2.94 Å.", "The formation energy is relative to bcc Na, ω-Zr (lower in r²SCAN+rVV10 than its usual form), O₂ molecules and H₂ molecules.", "No moments survive from a start with parallel spins.", "The band gap is direct, at Γ."]}, "run_times": {"relaxation_and_ground_state": ["r²SCAN+rVV10 single point (15 atoms, 80 k-points, spin-polarised): 7 s on 4 vCPUs (AMD EPYC).", "r²SCAN+rVV10 relaxation, 2 runs (15 atoms): 6 s (324 k-points, 2 steps) and 10 s (80 k-points, 9 steps) on 16 vCPUs.", "r²SCAN+rVV10 single point with band energies (15 atoms, 80 k-points, bands at 74 k-points): 4 s on 16 vCPUs (AMD EPYC).", "r²SCAN+rVV10 single point with band energies (15 atoms, 80 k-points, bands at 25 k-points): 4 s on 4 vCPUs (AMD EPYC).", "Together these used 6.1 vCPU-minutes."]}}